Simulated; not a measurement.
{"formula": "GeRuSe", "space_group": "Pmn2_1", "property": "infrared spectrum", "method": {"name": "r²SCAN, from the harmonic vibrations at Γ and the Born charges", "program": "dft", "known_error": "In our tests of r²SCAN on 200 measured infrared and Raman lines of 41 crystals, half of the frequencies were within 1.6% and nine in ten within 7%, soft ones worst, but no intensity was compared with a measurement."}, "notes": ["By symmetry, the optical modes are 3A2, seen in Raman spectra alone; and 5A1 + 2B1 + 5B2, seen in both Raman and infrared spectra.", "Only a few kinds of bond are examined in naming a mode's motion, so it may also stretch others.", "The lines are at their harmonic, transverse frequencies. Stability away from Γ wasn't calculated. Intensities are areas, averaged over directions and for a mole of the formula as it's written. A relative one has the largest as 100, and is null where symmetry forbids the line. Brackets give the direction of the field that is absorbed. Only the main shares of the kinetic energy are given."], "caution": "Some of these results are doubtful; see the notes after them.", "values": {"infrared_active_lines": 12, "strongest_line_cm-1": 227, "its_intensity_km_per_mol": 365, "total_intensity_km_per_mol": 1478, "highest_polar_longitudinal_frequency_cm-1": 316, "lines": [{"frequency_cm-1": 103, "symmetry": "A2", "relative_intensity": null, "raman_active": true, "kinetic_energy": "Ge 99%"}, {"frequency_cm-1": 126, "symmetry": "B1 (∥ a)", "relative_intensity": 47, "raman_active": true, "kinetic_energy": "Ge 71%", "motion": "stretches Ru–Ge"}, {"frequency_cm-1": 138, "symmetry": "A2", "relative_intensity": null, "raman_active": true, "kinetic_energy": "Se 55%, Ru 45%"}, {"frequency_cm-1": 143, "symmetry": "A1 (∥ c)", "relative_intensity": 14, "raman_active": true, "kinetic_energy": "Ge 54%, Se 26%, Ru 20%"}, {"frequency_cm-1": 163, "symmetry": "B2 (∥ b)", "relative_intensity": 19, "raman_active": true, "kinetic_energy": "Ge 56%, Ru 23%, Se 21%"}, {"frequency_cm-1": 191, "symmetry": "A1 (∥ c)", "relative_intensity": 14, "raman_active": true, "kinetic_energy": "Ru 46%, Ge 34%, Se 20%"}, {"frequency_cm-1": 206, "symmetry": "B2 (∥ b)", "relative_intensity": 0, "raman_active": true, "kinetic_energy": "Ru 78%, Se 19%", "motion": "stretches Ru–Se"}, {"frequency_cm-1": 210, "symmetry": "A1 (∥ c)", "relative_intensity": 2, "raman_active": true, "kinetic_energy": "Se 70%, Ru 16%"}, {"frequency_cm-1": 211, "symmetry": "A2", "relative_intensity": null, "raman_active": true, "kinetic_energy": "Ru 54%, Se 45%", "motion": "stretches Ru–Se"}, {"frequency_cm-1": 227, "symmetry": "B1 (∥ a)", "relative_intensity": 100, "raman_active": true, "kinetic_energy": "Se 54%, Ru 46%", "motion": "stretches Ru–Se"}, {"frequency_cm-1": 232, "symmetry": "B2 (∥ b)", "relative_intensity": 27, "raman_active": true, "kinetic_energy": "Se 56%, Ge 38%"}, {"frequency_cm-1": 256, "symmetry": "A1 (∥ c)", "relative_intensity": 23, "raman_active": true, "kinetic_energy": "Ge 52%, Se 28%, Ru 20%", "motion": "stretches Ru–Ge"}, {"frequency_cm-1": 282, "symmetry": "B2 (∥ b)", "relative_intensity": 82, "raman_active": true, "kinetic_energy": "Ru 48%, Se 40%", "motion": "stretches Ru–Se and Ru–Ge"}, {"frequency_cm-1": 284, "symmetry": "A1 (∥ c)", "relative_intensity": 65, "raman_active": true, "kinetic_energy": "Ru 58%, Se 25%, Ge 17%", "motion": "stretches Ru–Se and Ru–Ge"}, {"frequency_cm-1": 291, "symmetry": "B2 (∥ b)", "relative_intensity": 10, "raman_active": true, "kinetic_energy": "Ge 62%, Se 34%", "motion": "stretches Ru–Ge"}]}, "structure": {"cell": {"a": 3.025, "b": 5.504, "c": 6.245}, "sites": [["Ge", "2a", 0, 0.0681, 0], ["Ru", "2a", 0, 0.2595, 0.348], ["Se", "2a", 0, 0.4218, 0.728]], "relaxed_in": "r²SCAN", "starting_structure": "a calculated one from the Alexandria database"}, "ground_state": {"method": "r²SCAN", "program": "dft", "energy_above_hull_meV_per_atom": 34, "magnetic_order": "none"}, "notes_on_the_results": {"notes": ["The second strongest line, at 282 cm⁻¹, is 82% as strong as the strongest, so a small error could make them change places.", "The Born charges, as means over directions and each element's atoms, are 3.56 for Ge, −5.31 for Ru and 1.75 for Se. A line's dipole needn't follow from the mean Born charges, since their principal values run from 1.01 to 2.58 for Se.", "The remaining notes are on the crystal's structure and ground state.", "At its size, the gap in r²SCAN is typically 20 to 40% too narrow, by our tests, and can be under half the real one."]}, "run_times": {"this_property": ["r²SCAN DFPT Γ-point phonons, permittivity and Born charges with their ground state (6 atoms, 224 k-points, further k-points of its own for the field's response): 24 s on 16 vCPUs (AMD EPYC)."]}}